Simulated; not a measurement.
{"formula": "Ga2Te5", "space_group": "I4/m", "property": "lattice thermal conductivity", "of": {"temperature_K": 300}, "method": {"name": "the phonons' Boltzmann equation with three-phonon, four-phonon and isotope scattering, and wave-like tunnelling between branches, on forces from r²SCAN+rVV10", "program": "The DFT code, phono3py 4.13 and FourPhonon 1.3, with our own scripts for the force constants", "known_error": "In our test of r²SCAN near 300 K on 44 crystals that are bonded in three dimensions, it lay typically 13% above single crystals' measured values and 50% above polycrystals', and one in ten was off by a factor of 2."}, "notes": ["The conductivity is a mean over directions, for the perfect lattice as it is at 0 K, whether or not that survives to this temperature.", "The force constants were fitted to the forces in 148 randomly displaced supercells, with Born charges found by perturbation theory with r²SCAN.", "The strongest bonds set the cubic forces' share, which says little of a loosely held atom.", "The carriers' medians are weighted by the heat that each mode carries, and that of the free path needn't be the product of the other two. These medians follow whichever modes still carry the heat, so more scattering can raise them.", "Branches are counted from the lowest at each wavevector.", "The phonons' mesh has 1,782 wavevectors, and a listed mode's share of the heat is that of all its equivalent wavevectors together. The modes nearest Γ also stand for the longer waves that the mesh misses, so their shares, and those of the lowest frequencies, depend on the mesh.", "Tunnelling between branches is in the conductivity, and is left out of the shares of the heat and of the medians. Tunnelling isn't calculated again for any figure in grains, with one isotope or without four-phonon scattering.", "The grains' walls are taken to scatter every phonon.", "Wavevectors q are in the reciprocal axes of the conventional cell.", "The values leave out spin–orbit coupling.", "The remaining notes are on the crystal's structure and ground state.", "Without spin–orbit coupling, a narrow gap in r²SCAN+rVV10 of a compound of Sb, Te, Hg or Tl can be too wide as well as too narrow."], "caution": "The crystal's structure or ground state is in some doubt; see the notes after the results.", "structure": {"cell": {"a": 8.011, "c": 6.86}, "sites": [["Ga", "4d", 0, 0.5, 0.25], ["Te", "2a", 0, 0, 0], ["Te", "8h", 0.1851, 0.33, 0]], "relaxed_in": "r²SCAN+rVV10", "starting_structure": "a calculated one from the Materials Project"}, "values": {"conductivity_W_per_m_K": 3.1, "conductivity_by_axis_W_per_m_K": {"a": 2.5, "b": 2.5, "c": 4.2}, "isotopically_pure_conductivity_W_per_m_K": 3.2, "conductivity_in_100_nm_grains_W_per_m_K": 1.9, "lattice_thermal_diffusivity_mm2_per_s": 2.4, "isochoric_heat_capacity_MJ_per_m3_K": 1.28, "heat_carriers": {"median_free_path_nm": 55, "median_speed_km_per_s": 1.6, "median_lifetime_ps": 33, "percent_of_heat_capacity_that_carries_half_the_heat": 1.1}, "frequency_below_which_heat_is_carried_cm-1": {"50%": 31, "90%": 76}, "percent_of_heat_by_frequency_cm-1": {"0 to 20": 30, "20 to 40": 37, "40 to 60": 14, "60 to 80": 10, "80 to 100": 3, "100 to 120": 2, "over 120": 3}, "percent_of_heat_by_branch": {"1": 26, "2": 25, "3": 28, "4": 2, "5": 4, "6": 2, "7 to 21": 14}, "modes_that_carry_the_most_heat": [{"branch": 3, "at": "q = (1/9, 0, 1/11)", "equivalent_wavevectors": 8, "frequency_cm-1": 19, "speed_km_per_s": 3.0, "lifetime_ps": 79, "percent_of_heat": 3.0}, {"branch": 2, "at": "q = (1/9, 0, 0)", "equivalent_wavevectors": 4, "frequency_cm-1": 8, "speed_km_per_s": 1.8, "lifetime_ps": 330, "percent_of_heat": 2.8}, {"branch": 3, "at": "q = (0, 0, 1/11)", "equivalent_wavevectors": 2, "frequency_cm-1": 15, "speed_km_per_s": 3.4, "lifetime_ps": 190, "percent_of_heat": 2.7}, {"branch": 3, "at": "q = (1/9, 0, 0)", "equivalent_wavevectors": 4, "frequency_cm-1": 13, "speed_km_per_s": 2.9, "lifetime_ps": 110, "percent_of_heat": 2.4}, {"branch": 1, "at": "q = (1/9, 0, 0)", "equivalent_wavevectors": 4, "frequency_cm-1": 8, "speed_km_per_s": 2.0, "lifetime_ps": 220, "percent_of_heat": 2.2}, {"branch": 1, "at": "q = (1/9, 0, 1/11)", "equivalent_wavevectors": 8, "frequency_cm-1": 11, "speed_km_per_s": 1.7, "lifetime_ps": 160, "percent_of_heat": 2.0}, {"branch": 2, "at": "q = (1/9, 0, 1/11)", "equivalent_wavevectors": 8, "frequency_cm-1": 13, "speed_km_per_s": 2.0, "lifetime_ps": 110, "percent_of_heat": 1.9}, {"branch": 3, "at": "q = (1/9, 1/9, 1/11)", "equivalent_wavevectors": 8, "frequency_cm-1": 22, "speed_km_per_s": 2.8, "lifetime_ps": 56, "percent_of_heat": 1.7}], "heat_capacity_weighted_anharmonic_linewidth_percent_of_frequency": 1.2, "cubic_forces_at_classical_thermal_displacements_percent_of_harmonic": 18, "four_phonon_percent_of_heat_carrying_phonons_scattering": 7, "tunnelling_percent_of_conductivity": 2}, "ground_state": {"method": "r²SCAN+rVV10", "program": "dft", "energy_above_hull_meV_per_atom": 0, "magnetic_order": "none"}, "notes_on_the_results": {"notes": ["The conductivity would be 9% higher without four-phonon scattering, and unchanged in the relaxation-time approximation.", "Our own correction for the longest sound waves, which phono3py's mesh samples poorly, gives 10% of the conductivity.", "A separate calculation of its harmonic spectrum, by frozen waves, found no imaginary mode at its own wavevectors.", "The remaining notes are on the crystal's structure and ground state.", "Only estimates put some other structures of this formula higher, so one may still be lower. They rest on stored DFT results in the DFT code's r²SCAN, shifted by a fit to the scale of the DFT code's r²SCAN+rVV10. Only the shift depends on structures that a learned potential relaxed."]}, "run_times": {"this_property": ["Drawing of randomly displaced supercells: 1 s on 4 vCPUs (Intel Xeon).", "r²SCAN+rVV10 single point, 110 runs: from 14 s (28 atoms, 2×2×2 k-mesh) to 94 s (35 atoms, 6 k-points) on 16 vCPUs, summing to 51 min.", "r²SCAN+rVV10 single point, 42 runs: from 33 s (21 atoms, 9 k-points) to 91 s (28 atoms, 6 k-points) on 4 vCPUs, summing to 35 min.", "r²SCAN DFPT permittivity and Born charges with their ground state (7 atoms, 96 k-points, 384-point k-mesh for the field's response in a reduced basis): 1.9 min on 16 vCPUs (AMD EPYC).", "phono3py and FourPhonon, phonon Boltzmann transport with three-phonon scattering and randomly sampled four-phonon processes, after a fit of force constants to given forces (7 atoms, 1,782 three-phonon q-points): 5.3 min on 16 vCPUs (AMD EPYC).", "Together these used 18 vCPU-hours."]}}